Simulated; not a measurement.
{"formula": "Ti4BN2", "space_group": "Cmcm", "property": "dilute substitutional solute", "of": {"solute": "Ir"}, "method": {"name": "r²SCAN supercell, relaxed in a fixed cell and corrected for its strain", "program": "dft", "known_error": "In pure non-magnetic metals, plain r²SCAN missed 22 measured heats of solution by 0.13 eV on average and up to 0.5, 32 changes of volume by 0.6 Å³ and up to 3.8, with transition metals' the worst, and 18 bindings with a vacancy by 0.07 eV and up to 0.2, and all three heats at saturation were 0.3 to 0.7 eV too high; no compound was checked."}, "notes": ["One atom of Ir took the place of one of B or Ti or N in a supercell of 98 atoms that repeats every 9.9 Å, and the atoms were relaxed in the fixed cell. Each of five unlike sites was calculated.", "An element's sites are numbered in the order in which the structure lists them."], "structure": {"cell": {"a": 3.047, "b": 9.879, "c": 10.212}, "sites": [["Ti", "4a", 0, 0, 0], ["Ti", "4c", 0, 0.4421, 0.25], ["Ti", "8f", 0, 0.2697, 0.6158], ["B", "4c", 0, 0.1064, 0.25], ["N", "8f", 0, 0.3642, 0.0632]], "relaxed_in": "r²SCAN", "starting_structure": "a calculated one from the Alexandria database"}, "values": {"replaces": "B", "heat_of_solution_from_its_element_eV": 0.2, "chemical_potential_of_the_replaced_atom_for_that_heat_from_its_element_eV": -1.49, "heat_of_solution_at_saturation_eV": 2.01, "change_of_volume_Å3_per_solute_atom": 11.8}, "ground_state": {"method": "r²SCAN", "program": "dft", "energy_above_hull_meV_per_atom": 26, "magnetic_order": "none"}, "notes_on_the_results": {"notes": ["Its heat of solution on B is 0.20 eV, counted from fcc Ir (space group Fm-3m). By these energies the host lies above a mixture of other phases, and so can't grow in equilibrium. The conditions that those would set stand in for its growth, with a chemical potential, counted from the element at 0 K, of −1.49 eV for B. The heat would be 1.25 eV on Ti2, 1.90 eV on Ti3, 2.75 eV on N and 3.73 eV on Ti1. At saturation the heat on B is 2.01 eV, with chemical potentials, counted from the elements at 0 K, of −1.81 eV for Ir and −1.49 eV for B, in equilibrium with solid TiB₂ from the Materials Project, solid Ti₆N₅ from Alexandria, solid Ti₂N from the Materials Project and solid Ti₃IrN from Alexandria. That heat depends on how stable solid Ti₆N₅ and solid Ti₃IrN really are, for which only a predicted structure was used. The higher the heat at saturation, the less dissolves. The host lies 26 meV per atom above its competing phases of other formulas, and is taken as level with them for the chemical potentials, which is a convention: setting them by the host and some of those phases could move a heat by many times that much.", "With the Ir on B, relaxing moves the nearest atoms: 6 Ti by 0.12 Å outwards on average. The Ir ends 0.04 Å off the site, and as nearest neighbours has 8 Ti at 2.40 to 2.86 Å. By the cell's stress and the host's bulk modulus, each atom of Ir would swell the crystal by 11.8 Å³, or 108% of a mean atom's volume. For the fixed cell's strain, 0.06 eV has been taken off its energy there. For a large misfit, larger cells changed the heats by up to 0.2 eV in our three tests, and may change them by more. The Ir has next to no moment.", "On Ti2 the Ir would change the volume by −2.6 Å³, and has 2 N at 2.15 Å and 2 B at 2.16 Å. On Ti3 it would change the volume by −0.6 Å³, and has 2 B at 2.15 Å, 3 N at 2.23 to 2.31 Å and 1 Ti at 2.58 Å. On N it would change the volume by +17.0 Å³, ends 0.89 Å off the site, and has 4 Ti at 2.23 to 2.60 Å and 1 B at 2.30 Å. On Ti1 it would change the volume by −0.5 Å³, and has 4 N at 2.14 Å.", "No site between the atoms was calculated. Each cell was relaxed again after the Ir had been pushed 0.3 Å off its place, so that no symmetry could hold it. That gained no more than 0.02 eV. A lower form may still have been missed. Zero-point motion and the entropy of vibrations are left out."]}, "run_times": {"this_property": ["Choice of a supercell: 2 s on 16 vCPUs (AMD EPYC).", "r²SCAN single point (14 atoms, 1,008 k-points): 2.2 min on 4 vCPUs (Intel Xeon 6975P-C).", "r²SCAN single point, 11 runs: from 39 s (14 atoms, 1,008 k-points) to 7.0 min (98 atoms, 144 k-points) on 16 vCPUs, summing to 30 min.", "r²SCAN single point (14 atoms, 1,008 k-points): 4 s on one H100 GPU.", "r²SCAN relaxation in a fixed cell, 15 runs (98 atoms, 3×3×3 k-mesh): from 43 s (4 steps) to 3.2 min (6 steps) on 16 vCPUs, summing to 30 min.", "Together these used 16 vCPU-hours and 4 s of an H100.", "Its runs, timed or not, include those on the perfect crystal, but not any shared ones behind its elements' energies and its competing phases."]}}